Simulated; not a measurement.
{"formula": "Cs4PoSe", "space_group": "P4/mmm", "property": "Bader charges", "method": {"name": "r²SCAN+rVV10, with Bader's analysis of the density", "program": "our DFT code", "known_error": "In our tests on over 100 crystals, our DFT code's and VASP's mean charges of an element differed by 0.01 e in the median, and by about 0.3 e at most, in perchlorates, where our DFT code's match a calculation with all the electrons."}, "notes": ["A Bader charge is not an oxidation state: in a salt it's usually smaller, and in an alloy it also counts how the atoms share the space.", "Our own script averages the atoms' charges, and gives any maximum of the density on a bond between two like atoms of a non-metal or metalloid to those atoms.", "The values leave out spin–orbit coupling.", "The remaining notes are on the crystal's structure and ground state.", "Nearly all the compounds of Po from which the hull is built are copies of like elements' compounds, so a missing competing phase is likelier than usual.", "Without spin–orbit coupling, the gap in r²SCAN+rVV10 of a compound of Pb, Bi or Po can be far wider than the real one, as it is in PbTe and Bi₂Te₃.", "With spin–orbit coupling a gap in r²SCAN+rVV10 is usually too narrow, so it needn't be nearer the real one than the gap without."], "values": {"mean_charges_e": {"Cs": 0.73, "Po": -1.42, "Se": -1.5}, "mean_basin_volumes_Å3": {"Cs": 43.0, "Po": 69.8, "Se": 53.1}}, "structure": {"cell": {"a": 6.107, "c": 8.79}, "sites": [["Cs", "4i", 0, 0.5, 0.2679], ["Po", "1a", 0, 0, 0], ["Se", "1d", 0.5, 0.5, 0.5]], "relaxed_in": "r²SCAN+rVV10", "starting_structure": "a guess, made by putting other elements into another crystal's structure, with its cell estimated from like compounds, by learned potentials and a fit to DFT's volumes"}, "ground_state": {"method": "r²SCAN+rVV10", "program": "our DFT code", "energy_above_hull_meV_per_atom": 32, "magnetic_order": "none"}, "notes_on_the_results": {"notes": ["The basins leave out 10% of the cell, where the density is under 0.001 electrons per bohr³."]}, "run_times": {"this_property": ["Our DFT code, r²SCAN+rVV10 single point with Bader charges (6 atoms, 108 k-points): 25 s on 4 vCPUs (Intel Xeon)."]}}